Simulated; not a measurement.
{"formula": "HfZrO4", "space_group": "P-1", "property": "a dopant's or impurity's charge states, levels and formation energy", "of": {"defect": "Ca on Zr's site"}, "series": ["Guests on Zr's site in HfZrO4 (P-1)", "Ca on Zr's site in different crystals"], "results": {"r²SCAN": {"method": {"name": "r²SCAN supercell at one k-point, searched from several starting structures in PBEsol, corrected for its size, and set against HSE06's band edges, with the energies of the states that are stable or nearly so from a larger supercell of 144 atoms", "program": "VASP 6.6.1 for the supercells and the alignment of the band edges, and our DFT code for the host's permittivities, gap in HSE06 and competing phases, with our own scripts for the search, the relaxations and the size correction", "known_error": "As it's run here, against 16 measured levels of s and p elements on a site (12 in Si or Ge), this method was 0.09 eV off on average, or 7% of the gap (34% at worst), where guessing mid-gap is 31% off. That passed our mark. It gave no value for 2 more. The tests of the method as it's run here weren't blind: the calculation, and our rules for which values count, were refined after results on those cases had been seen, though nothing was fitted to them. Localised holes have come out as much as 0.8 eV too deep, which for Zn in Ga₂O₃ was 108% of the measured depth. Formation energies were checked only for 8 interstitial 3d metals in Si, and were 0.43 eV (16%) from measured ones on average, and mostly too low.", "formation_energies": "They are VASP's, all lowered by 0.01 eV, which is our DFT code's difference from it on single points at a charge of −2, each with its own elements. That is because VASP's PAW files here are lighter."}, "values": {"host_band_gap_in_HSE06_eV": 5.38, "stable_charges": [0, -1, -2], "further_charges_may_be_stable": true, "transition_levels": [{"charges": "0/-1", "rests_on": "the carrier's orbital in the distorted cell without it, which avoids self-interaction", "above_valence_band_eV": 1.03, "below_conduction_band_eV": 4.35}, {"charges": "-1/-2", "rests_on": "the carrier's orbital in the distorted cell without it, which avoids self-interaction", "above_valence_band_eV": 1.18, "below_conduction_band_eV": 4.2, "kind": "hole localised at the defect"}], "formation_energy_with_fermi_level_at_valence_band_top_eV": {"0": 3.47, "-1": 4.5, "-2": 5.68}, "formation_energy_with_fermi_level_in_mid_gap_eV": 0.3, "growth_for_these_energies": {"favours_the_defect": "most", "chemical_potentials_from_elements_at_0_K_eV": {"Ca": -5.74, "Zr": -9.04}, "in_equilibrium_with": ["O₂ gas at 1000 K and 1 bar", "solid CaHfO₃ from the Materials Project", "solid ZrO₂ from the Materials Project", "solid HfO₂ from the Materials Project"]}, "unpaired_electrons": {"0": 0, "-1": 1, "-2": 0}, "capture_of_a_carrier": {"charge_before": -1, "captures": "electron", "zero_phonon_line_eV": 4.2, "relaxation_energy_eV": 1.14, "mean_phonon_energy_meV": 50, "huang_rhys_factor": 22.7, "classical_barrier_to_nonradiative_capture_eV": 2.04, "emission_peak_if_radiative_eV": 3.05, "emission_width_at_300_K_eV": 0.65}}, "bader_charges": {"method": "Bader's partition of r²SCAN's density in our DFT code, on VASP's structures and spins, in units of e. They are usually much smaller than formal charges.", "by_the_cell's_charge": {"0": {"guest": 1.57, "atom_that_it_replaces": 2.69, "nearest_neighbours": [{"element": "O", "count": 7, "mean_charge": -1.19, "in_the_perfect_crystal": -1.36}]}, "−2": {"guest": 1.57, "atom_that_it_replaces": 2.69, "nearest_neighbours": [{"element": "O", "count": 7, "mean_charge": -1.36, "in_the_perfect_crystal": -1.36}]}}}, "second_code": {"method": "Our DFT code repeated the stable states in r²SCAN as single points on VASP's structures and spins, with its own PAW files and its own energies of the elements. It then searched each for a lower electronic state, with the spin free and the atoms held. The structures, the band edges, any change in a larger supercell and any hydrogen-like estimate are taken from the first calculation, so those aren't checked. For a localised carrier only the closed shell at its structure was repeated, since its energy is taken from that.", "levels_above_valence_band": {"(0/−1)": {"VASP_eV": 1.03, "dft_eV": 1.08, "difference_as_percent_of_the_gap": 0.8}, "(−1/−2)": {"VASP_eV": 1.18, "dft_eV": 1.18, "difference_as_percent_of_the_gap": -0.1}}, "formation_energy_from_the_elements_in_mid_gap": {"VASP_eV": 3.62, "dft_eV": 3.61, "difference_as_percent": -0.2}, "search_by_charge": {"0": "It found no state more than 0.05 eV lower.", "−2": "It found no state more than 0.05 eV lower."}}}, "HSE06": {"method": {"name": "HSE06 supercell at one k-point, with the atoms relaxed from where r²SCAN left them after a search in PBEsol, and corrected for its size, with r²SCAN's changes of energy in a larger supercell of 144 atoms", "program": "Our DFT code, after the semilocal runs in VASP 6.6.1, with our own scripts for the search, the relaxations and the size correction", "known_error": "As it's run here, against 18 measured levels of s and p elements on a site (13 in Si or Ge), this method was 0.08 eV off on average, or 9% of the gap (36% at worst), and mostly too high, where guessing mid-gap is 32% off. That passed our mark. The tests of the method as it's run here weren't blind: the calculation, and our rules for which values count, were refined after results on those cases had been seen, though nothing was fitted to them. It usually binds a localised hole less deeply than the study in r²SCAN does."}, "values": {"host_band_gap_eV": 5.45, "stable_charges": [1, 0, -2], "further_charges_may_be_stable": true, "transition_levels": [{"charges": "+1/0", "above_valence_band_eV": 0.87, "below_conduction_band_eV": 4.58}, {"charges": "0/-2", "above_valence_band_eV": 1.26, "below_conduction_band_eV": 4.19}]}}, "DD-RSH-CAM": {"method": {"name": "DD-RSH-CAM supercell at one k-point, with the atoms relaxed from where r²SCAN left them after a search in PBEsol, and corrected for its size, with r²SCAN's changes of energy in a larger supercell of 144 atoms", "program": "Our DFT code, after the semilocal runs in VASP 6.6.1, with our own scripts for the search, the relaxations and the size correction", "known_error": "As it's run here, against 16 measured levels of s and p elements on a site (13 in Si or Ge), this method was 0.10 eV off on average, or 10% of the gap (42% at worst), and mostly too high, where guessing mid-gap is 31% off. That passed our mark. It gave no value for 2 more. The tests of the method as it's run here weren't blind: the calculation, and our rules for which values count, were refined after results on those cases had been seen, though nothing was fitted to them. Localised holes have come out over 1 eV too deep, which for Li in MgO is over 150% of the measured depth."}, "values": {"host_band_gap_eV": 6.53, "stable_charges": [1, 0, -2], "further_charges_may_be_stable": true, "transition_levels": [{"charges": "+1/0", "above_valence_band_eV": 1.6, "below_conduction_band_eV": 4.93}, {"charges": "0/-2", "above_valence_band_eV": 1.96, "below_conduction_band_eV": 4.57}]}}}, "agreement": "The functionals r²SCAN, HSE06 and DD-RSH-CAM agree that this defect can turn negative (an acceptor level), but not on whether it can also turn positive (a donor level): in r²SCAN it is stable at a charge of 0, −1 and −2; in HSE06 and DD-RSH-CAM at +1, 0 and −2. A level counts here however deep it is, and needn't dope the crystal. In r²SCAN a state at a disputed charge isn't counted, so that difference may not be real. Further charges may be stable in each. Of the levels that can be compared, (+1/0) differs most: HSE06 and DD-RSH-CAM put it 16% and 25% of the way up their gaps, and differ by 9% of the gap. These results aren't independent: the hybrids start from r²SCAN's structures and spins, or from each other's, and try no other charge, and r²SCAN takes HSE06's band edges.", "formation_energy_from_the_elements_in_mid_gap": {"about": "The guest comes from its element at 0 K, and any atom that it replaces returns to its own, so no compound limits their chemical potentials. The Fermi level is in the middle of HSE06's gap, and each method has its own lowest charge there. The elements have r²SCAN's structures and magnetic orders in each method, but for weak moments and moves worth under 0.05 eV, and any change that r²SCAN found in a larger supercell is added in each. Unless it's noted otherwise, the r²SCAN and rev-vdW-DF2 values are VASP's, shifted by our DFT code's difference from it on single points in r²SCAN. The HSE06 value comes from the same code and supercells as its levels, with no dispersion forces. The rev-vdW-DF2 value comes from single points in VASP on r²SCAN's structures and spins, at each charge within 0.5 eV of the lowest in r²SCAN. HSE06's and rev-vdW-DF2's formation energies haven't been checked against measurements. HSE06's value rests on elemental Zr, and a hybrid is poorly suited to a metal with partly filled d bands.", "r²SCAN": {"program": "VASP, shifted towards our DFT code", "charge": -2, "energy_eV": 3.61}, "HSE06": {"program": "our DFT code", "charge": -2, "energy_eV": 3.81, "by_charge_with_fermi_level_at_valence_band_top_eV": {"+1": 5.88, "0": 6.75, "−2": 9.26}}, "rev-vdW-DF2": {"program": "VASP, shifted towards our DFT code", "charge": -2, "energy_eV": 3.18}, "agreement": {"on_the_sign": "they agree", "spread_eV": 0.63, "spread_as_percent_of_the_mean_size": 18}}, "explaining_quantities": {"about": "These are for the first supercell, and the charges that came out stable, except those whose energy is only an estimate. Each functional relaxes from the last one's structure, and stops once it's predicted to gain under 8 meV more (16 in r²SCAN, after its first step), so distances may be a few hundredths of an Å off its own minimum, or still the last one's. One k-point can split bonds that should be equal, by as much as 6% for a soft centre in a narrow gap, and so a splitting of that size doesn't show a real distortion. A guest's move off its site may be false too. Orbitals are Kohn–Sham ones at the supercell's one k-point, which misses the band edges, and count from that functional's own valence-band top with no correction for the cell's charge, so they aren't transition levels. The nearest atoms needn't all be bonded.", "host_band_edges_on_r²SCAN's_structure_with_the_mean_potentials_aligned": {"r²SCAN": {"valence_band_top_eV": 0.0, "conduction_band_bottom_eV": 4.29}, "HSE06": {"valence_band_top_eV": -0.7, "conduction_band_bottom_eV": 4.68}}, "host_static_permittivity_in_r²SCAN_principal_values": [15.5, 19.6, 21.4], "r²SCAN": {"moments_and_shares": "within VASP's atomic spheres", "nearest_atoms_of_the_replaced_atom_Å": {"O": [2.06, 2.07, 2.15, 2.16, 2.18, 2.26, 2.27]}, "by_charge": {"0": {"nearest_atoms_Å": {"O": [2.2, 2.22, 2.24, 2.29, 2.34, 2.34, 2.37]}, "guest_off_its_site_Å": 0.19, "largest_move_of_a_host_atom_Å": 1.0, "the_cell's_moment_μB": 0, "highest_filled_orbital": {"eV": 0.09, "percent_on_the_guest": 1}, "lowest_empty_orbital": {"eV": 3.77, "percent_on_the_guest": 0}}, "-1": {"nearest_atoms_Å": {"O": [2.2, 2.25, 2.28, 2.31, 2.32, 2.34, 2.4]}, "guest_off_its_site_Å": 0.12, "largest_move_of_a_host_atom_Å": 0.17, "percent_of_the_trapped_carrier_on_the_guest": 1}, "-2": {"no_atom_moved_in_this_functional": true, "nearest_atoms_Å": {"O": [2.2, 2.21, 2.28, 2.32, 2.36, 2.36, 2.4]}, "guest_off_its_site_Å": 0.05, "largest_move_of_a_host_atom_Å": 0.16, "the_cell's_moment_μB": 0, "highest_filled_orbital": {"eV": 0.03, "percent_on_the_guest": 0}, "lowest_empty_orbital": {"eV": 4.52, "percent_on_the_guest": 0}}}}, "HSE06": {"moments_and_shares": "Hirshfeld's and Voronoi's, in our DFT code", "nearest_atoms_of_the_replaced_atom_Å": {"O": [2.05, 2.06, 2.14, 2.16, 2.17, 2.26, 2.27]}, "by_charge": {"+2": {"is_settled": false, "nearest_atoms_Å": {"O": [2.17, 2.18, 2.25, 2.31, 2.35, 2.44, 2.51]}, "guest_off_its_site_Å": 0.22, "largest_move_of_a_host_atom_Å": 1.09, "the_cell's_moment_μB": 0, "highest_filled_orbital": {"eV": -0.12, "percent_on_the_guest": 0}, "lowest_empty_orbital": {"eV": 1.57, "percent_on_the_guest": 0}}, "+1": {"nearest_atoms_Å": {"O": [2.16, 2.19, 2.25, 2.31, 2.35, 2.35, 2.46]}, "guest_off_its_site_Å": 0.24, "largest_move_of_a_host_atom_Å": 1.1, "the_cell's_moment_μB": 1, "moment_on_the_guest_μB": 0.02, "highest_filled_orbital": {"eV": -0.08, "percent_on_the_guest": 0}, "lowest_empty_orbital": {"eV": 1.99, "percent_on_the_guest": 2}}, "0": {"nearest_atoms_Å": {"O": [2.2, 2.21, 2.23, 2.29, 2.33, 2.34, 2.37]}, "guest_off_its_site_Å": 0.2, "largest_move_of_a_host_atom_Å": 1.03, "the_cell's_moment_μB": 0, "highest_filled_orbital": {"eV": 0.1, "percent_on_the_guest": 1}, "lowest_empty_orbital": {"eV": 5.42, "percent_on_the_guest": 0}}, "-2": {"nearest_atoms_Å": {"O": [2.2, 2.21, 2.27, 2.31, 2.35, 2.37, 2.4]}, "guest_off_its_site_Å": 0.06, "largest_move_of_a_host_atom_Å": 0.17, "the_cell's_moment_μB": 0, "highest_filled_orbital": {"eV": 0.01, "percent_on_the_guest": 0}, "lowest_empty_orbital": {"eV": 5.7, "percent_on_the_guest": 0}}}}, "DD-RSH-CAM": {"moments_and_shares": "Hirshfeld's and Voronoi's, in our DFT code", "nearest_atoms_of_the_replaced_atom_Å": {"O": [2.05, 2.06, 2.13, 2.15, 2.16, 2.26, 2.28]}, "by_charge": {"+2": {"is_settled": false, "nearest_atoms_Å": {"O": [2.16, 2.19, 2.25, 2.31, 2.35, 2.42, 2.48]}, "guest_off_its_site_Å": 0.24, "largest_move_of_a_host_atom_Å": 1.16, "the_cell's_moment_μB": 0, "highest_filled_orbital": {"eV": -0.12, "percent_on_the_guest": 0}, "lowest_empty_orbital": {"eV": 3.3, "percent_on_the_guest": 0}}, "+1": {"nearest_atoms_Å": {"O": [2.16, 2.19, 2.25, 2.31, 2.35, 2.35, 2.47]}, "guest_off_its_site_Å": 0.27, "largest_move_of_a_host_atom_Å": 1.15, "the_cell's_moment_μB": 1, "moment_on_the_guest_μB": 0.01, "highest_filled_orbital": {"eV": -0.09, "percent_on_the_guest": 0}, "lowest_empty_orbital": {"eV": 3.52, "percent_on_the_guest": 3}}, "0": {"nearest_atoms_Å": {"O": [2.21, 2.21, 2.22, 2.29, 2.34, 2.35, 2.36]}, "guest_off_its_site_Å": 0.21, "largest_move_of_a_host_atom_Å": 1.03, "the_cell's_moment_μB": 0, "highest_filled_orbital": {"eV": 0.08, "percent_on_the_guest": 1}, "lowest_empty_orbital": {"eV": 6.59, "percent_on_the_guest": 0}}, "-2": {"nearest_atoms_Å": {"O": [2.2, 2.22, 2.28, 2.31, 2.34, 2.38, 2.41]}, "guest_off_its_site_Å": 0.06, "largest_move_of_a_host_atom_Å": 0.17, "the_cell's_moment_μB": 0, "highest_filled_orbital": {"eV": 0.01, "percent_on_the_guest": 0}, "lowest_empty_orbital": {"eV": 6.78, "percent_on_the_guest": 0}}}}}, "structure": {"host": {"relaxed_in": "r²SCAN", "relaxed_by": "our DFT code", "cell": {"a": 5.133, "b": 5.204, "c": 5.312, "alpha": 89.89, "beta": 80.57, "gamma": 89.85}, "sites": [["Hf", "2i", 0.2229, 0.4587, 0.2084], ["Zr", "2i", 0.2246, 0.0427, 0.7095], ["O", "2i", 0.0505, 0.7554, 0.9784], ["O", "2i", 0.052, 0.7403, 0.4782], ["O", "2i", 0.4289, 0.167, 0.3435], ["O", "2i", 0.4318, 0.3345, 0.8447]], "starting_structure": "an ordered model of a disordered alloy, made by putting other elements into a structure from the Materials Project or the Crystallography Open Database and relaxing it with the learned potential PET-OMat"}, "defect_in_r²SCAN": {"supercell_vectors_Å": [[-6.006, 5.199, -5.218], [-6.042, -5.209, -5.214], [-3.35, 0.023, 10.493]], "the_16_nearest_atoms_from_the_guest_by_charge_Å": {"0": [["O", -0.69, -1.46, 1.5], ["O", 1.97, -0.94, -0.35], ["O", 1.21, 1.86, -0.31], ["O", -1.15, -1.49, -1.3], ["O", 1.11, 1.22, -1.66], ["O", -0.99, 1.3, 1.68], ["O", -1.6, 1.33, -1.13], ["Hf", -2.18, -2.45, 0.4], ["Zr", 2.63, -0.33, -2.18], ["Hf", -2.09, 2.73, 0.38], ["Zr", -1.7, -0.28, 3.02], ["Zr", -2.65, -0.31, -2.26], ["Hf", -0.45, 2.38, -2.62], ["O", -3.4, -1.0, -0.38], ["O", 1.27, -1.66, -2.96], ["Hf", 0.42, 2.39, 2.71]], "-1": [["O", 1.95, -0.99, -0.27], ["O", -0.68, -1.51, 1.53], ["O", 1.31, 1.71, 0.73], ["O", -1.15, -1.59, -1.23], ["O", 0.81, 0.78, -2.02], ["O", -1.64, 1.3, -1.04], ["O", -1.11, 1.23, 1.74], ["Zr", 2.47, -0.34, -2.16], ["Hf", -2.19, -2.51, 0.46], ["Zr", -2.62, -0.33, -2.15], ["Hf", -2.13, 2.66, 0.45], ["Hf", -0.4, 2.24, -2.6], ["O", -3.35, -0.97, -0.21], ["Zr", -1.72, -0.34, 3.05], ["Hf", 0.48, 2.3, 2.68], ["O", 1.31, -1.89, -2.88]], "-2": [["O", 1.89, -1.08, -0.33], ["O", 1.22, 1.68, 0.75], ["O", -0.72, -1.54, 1.51], ["O", 0.77, 0.73, -2.06], ["O", -1.69, 1.25, -1.07], ["O", -1.18, -1.62, -1.24], ["O", -1.2, 1.17, 1.72], ["Zr", 2.43, -0.4, -2.19], ["Hf", -2.23, -2.55, 0.45], ["Hf", -2.17, 2.61, 0.43], ["Hf", 0.47, 2.21, 2.58], ["Zr", -2.65, -0.38, -2.17], ["Hf", -0.44, 2.19, -2.62], ["Zr", -1.77, -0.38, 3.04], ["O", -3.4, -1.02, -0.22], ["O", 2.16, -1.93, 2.33]]}}}, "notes": {"on all the methods": ["Charges from +2 to −2 were calculated, in a supercell of 72 atoms whose images lie 9.5 Å apart. There, at one mean-value k-point, away from Γ, VASP relaxed 90 defect structures with PBEsol, and then, with r²SCAN, the best at each charge that the defect held. A relaxation stops, often at its first step in the second functional, once it is predicted to gain under 4 meV more in the first or 8 meV in the second (16 after its first step), and that gain is counted. One that runs out of steps may have up to 50 meV left. The size correction (after Kumagai and Oba) uses a static permittivity of 16 to 21 by axis. Of the structures in PBEsol, 40 began from random distortions, at charges of +2, +1, 0 and −2, and 34 of these came to no usable end. Where PBEsol left other forms near the best there, the lowest few were relaxed in r²SCAN too. That stage found no clearly lower state that is counted.", "Only the nearest neighbours are listed, so longer bonds may be left out.", "Every value leaves out spin–orbit coupling, which in r²SCAN hardly changes the host's gap.", "The host was relaxed with its symmetry kept. On a coarser k-mesh that both codes took, VASP's gap with the supercell's PAW files differs from our DFT code's in HSE06 by −0.027 eV (−0.5%), and in DD-RSH-CAM by −0.047 eV (−0.7%). The conduction-band bottom is set by our DFT code's gap, so depths below it from VASP's cells would change by as much against VASP's own.", "DD-RSH-CAM's share of exact exchange comes from the electronic permittivity in r²SCAN, and wasn't made self-consistent. Fitted to the screening in the random-phase approximation on r²SCAN's bands, its inverse range is 1.49 Å⁻¹.", "The search can still miss a lower structure. In 91 settled defects of a random sample, twelve further random starting structures at each charge that they held lowered the least energy at some Fermi level by over 0.1 eV in 11, in r²SCAN's first supercell. The median of those falls was 0.4 eV (17% of the gap), and the largest 1.9 eV. Counting unstable charges too, 27 of 424 states fell by over 0.1 eV. This record's values include no such further random structures.", "To scale any error here, 0.1 eV is 1.9% of this crystal's gap in HSE06. The tests and other runs of ours that the methods' notes cite mostly used earlier builds of the programs."], "on r²SCAN": ["Aligned by the mean electrostatic potential, HSE06's valence-band top lies 0.70 eV below r²SCAN's, and its conduction-band bottom 0.39 eV above r²SCAN's, whose gap is 4.29 eV with the supercell's settings. Unless it is said below, a deep level stays put while those edges move, so its depth changes by that edge's shift.", "With r²SCAN, VASP also relaxed the states that are stable or nearly so in a larger supercell, of 144 atoms whose images lie 12.4 Å apart, and corrected them likewise. That changed their energies by +0.06 eV at 0, −0.01 eV at −1 with the hole trapped and +0.01 eV at −2. The results include those changes, while the structures and the relaxation that follows a capture are the first cell's. Any other charge takes the change of the nearest one that was repeated without a trapped carrier. Counting from the valence-band top, the first cell alone gave (0/−1) at 1.11 eV; (−1/−2) at 1.17 eV.", "At the level (−1/−2) the hole is localised on a single O (one with 1 Ca and 2 Hf neighbours). Its energy is taken from the orbital that it empties, in the distorted cell with that orbital filled, since r²SCAN would spread it out, and moves with the valence-band top from r²SCAN to HSE06.", "At a charge of −2, it has 7 O at 2.20 to 2.40 Å, where Zr had 7 O at 2.05 to 2.27 Å. At a charge of 0, it has 7 O at 2.20 to 2.37 Å, where Zr had 7 O at 2.05 to 2.27 Å, and one O atom has moved 1.0 Å off its site, and two O have formed a bond of 1.51 Å. At a charge of −1 the defect has the localised hole. 73% of its orbital is on one O, with 7% on another O nearby. The first O's 2 bonds to Hf, of 1.96 to 2.05 Å, lengthen by 0.14 Å, and its bond to Ca, of 2.21 Å, lengthens by 0.07 Å.", "At a charge of −1 the defect can capture an electron from the conduction-band bottom, which frees 4.20 eV. The atoms then move, by 2.8 amu^½ Å in mass-weighted distance, and give 1.14 eV to phonons, so the emission peaks at 3.05 eV. Of that relaxation, 0.34 eV is the correction for the cell's size, mostly for the ions' polarisation beyond it. The motion and its forces are only those within the cell. By the forces that set off that motion, the phonons' mean energy is 50 meV, and so the Huang–Rhys factor is 23. That makes the band 0.56 eV wide at half its height in the cold, and 0.65 eV at 300 K. The two states' parabolas cross 2.0 eV up, which is the classical barrier to capture without light. Any error in HSE06's gap passes into these energies. Stiff modes rule the phonons' mean energy, so the Huang–Rhys factor is a lower bound. The electron is taken from its band's edge, though by this method it first traps itself in this crystal, by 0.17 eV, which would lower the zero-phonon line by as much. In our tests of an earlier version of this method in GaN, emission peaks were 0.15 to 0.9 eV too low, or 4 to 26% of its gap.", "These further numbers aren't settled. A state at a charge of +1 isn't counted, since this method can't put a further, loosely held hole on the same footing as the trapped first one. If it is counted, then by r²SCAN's own states, at +2, +1, 0 and −2, without the trapped one, (+1/0) lies 0.20 eV above the valence-band top. A carrier in a wide orbital is counted from its band edge there, and moves with it from r²SCAN to HSE06. The energy of so spread a hole depends on the cell. At its one k-point, the perfect crystal's highest filled level lies 0.05 eV below the valence-band top.", "By this method a hole also traps itself in the perfect crystal, by 0.35 eV, so no more than the rest of its depth binds it to the defect.", "O₂ is taken as no richer than at 1000 K and 1 bar, and all else is at 0 K. With the Fermi level less than 2.54 eV below the conduction-band bottom its energy is below zero, so it would form until it had pushed the Fermi level back.", "The charge −1 is stable by only 0.08 eV, which is within this method's error, so it may not be stable at all. HSE06 often makes so wide a gap too narrow, by a few tenths of an eV or, in the widest, by over 2 eV, so levels may lie further from one edge or both than is given, and one just inside the true gap may be missed. The edges' error also passes into the formation energies of charged states, and of those with a shallow or localised carrier.", "The chemical potentials rest on energies at 0 K in r²SCAN, by our DFT code, of the elements, the host and any competing phases, each relaxed within its symmetry and searched for lower magnetic states in small cells. Those phases were picked from lists of known and predicted crystals by earlier calculations and learned potentials' estimates, so one may have been missed. Unmeasured cells that seem to be only the host with a little of the guest weren't counted.", "The potentials depend on a compound of which our lists have no measured structure. If it isn't really so stable, the defect would usually cost less.", "Between the charges 0 and −2 this Ca's Bader charge changes by only 0.01 e, so the carriers that make that difference probably lie mostly on the host's atoms.", "This Ca has no valence electron left to give once the defect's charge is −2, so at 0 the further holes are on the host's atoms."], "on HSE06": ["Our DFT code then relaxed the perfect cell and five of the defect's structures in HSE06, on the same lattice. The perfect cell's atoms moved by up to 0.02 Å, which gained 0.10 eV, and the defect's structures were given the same moves beforehand. The valence-band top and the gap of 5.45 eV are HSE06's by our DFT code for the crystal's own cell, whose atoms were relaxed likewise, but on a k-mesh and with its symmetry kept. That widened the gap by 0.07 eV.", "At a charge of +2 the last holes include some on the host's atoms, up to 4.6 Å from the guest. Their level of 0.09 eV is hardly deeper, if at all, than that of a hole in the perfect crystal, which we estimate at 0.30 eV. So that charge isn't counted. Whether a charge more positive than +1 is stable isn't known.", "At each structure's end our DFT code searched for a lower electronic state, with the net spin free. The atoms were held in that search, so it can miss a state that is lower only once they have moved. At a charge of +2 the state that counts is that search's, with opposed moments and no net spin, and lies 0.24 eV below the state with no net spin from which the search began, which is part of its gain on relaxing.", "With r²SCAN, VASP also relaxed the states that are stable or nearly so in a larger supercell, of 144 atoms whose images lie 12.4 Å apart, and corrected them likewise. That changed their energies by +0.06 eV at 0, −0.01 eV at −1 and +0.01 eV at −2. HSE06 wasn't run in that cell, and its energies at those charges are given the same changes. Any other charge takes the change of the nearest one that was repeated without a trapped carrier. Where its own hole is spread and not trapped, that state takes the change of the one without it.", "As the Fermi level rises through the gap, the defect's charge seems to go from +2 to +1, then 0, then −2. (+2/+1) isn't settled, and came out 0.09 eV above the valence-band top and 5.35 eV below the conduction-band bottom. (+1/0) lies 0.87 eV above the valence-band top and 4.58 eV below the conduction-band bottom. (0/−2) lies 1.26 eV above the valence-band top and 4.19 eV below the conduction-band bottom. It takes more than one electron at once (negative U), and there the charge −1 lies 0.35 eV higher.", "Counting from the valence-band top, the study from r²SCAN's energies, in HSE06's gap of 5.38 eV on r²SCAN's structure, has (0/−1) at 1.03 eV; (−1/−2) at 1.18 eV. That study's energy at a charge of −1 isn't plain r²SCAN's, whose self-interaction tends to spread a carrier. The trapped hole's energy is taken from its orbital, as calculated in the same structure without that carrier.", "At a charge of −2, it has 7 O at 2.20 to 2.40 Å, where Zr had 7 O at 2.04 to 2.27 Å. At a charge of 0, it has 7 O at 2.20 to 2.37 Å, where Zr had 7 O at 2.04 to 2.27 Å, and one O atom has moved 1.0 Å off its site, and two O have formed a bond of 1.46 Å. At a charge of +1, with one unpaired electron and 79% of the atoms' spin on two O, it has 7 O at 2.16 to 2.46 Å, where Zr had 7 O at 2.04 to 2.27 Å, and one O atom has moved 1.1 Å off its site, and two O have formed a bond of 1.32 Å. At a charge of +2, it has 7 O at 2.17 to 2.51 Å, where Zr had 7 O at 2.04 to 2.27 Å, and 2 O atoms have moved 0.9 to 1.1 Å off their sites, and two O have formed a bond of 1.31 Å.", "The defect's own relaxation in HSE06 gained 0.80 eV at +2, 0.21 eV at +1, 0.03 eV at 0, 0.01 eV at −1 and 0.01 eV at −2. With self-interaction taken out, the study in r²SCAN traps a hole 1.18 eV from the valence-band top, at a charge of −1. Methods can differ by half an eV or more on such a carrier, even on one structure.", "The following capture's numbers are only for information, and aren't settled, since one of its two states isn't counted as stable. At a charge of 0 the defect can capture an electron from the conduction-band bottom, which frees 3.85 eV. The atoms then move, by 6.6 amu^½ Å in mass-weighted distance, and give 3.98 eV to phonons, which is more than that, so it gives off no light. Of that relaxation, 0.28 eV is the correction for the cell's size, mostly for the ions' polarisation beyond it. The motion and its forces are only those within the cell. Any error in HSE06's gap passes into these energies. So this capture's relaxation may include a step from one well to another, which one pair of parabolas doesn't describe, and no phonon energy, Huang–Rhys factor, barrier or width is given. This capture is at the level (0/−1), 1.60 eV above the valence-band top and 3.85 eV below the conduction-band bottom. That isn't among the levels above, since the state at a charge of −1 misses being stable by 0.35 eV where it comes nearest. In that state, with one unpaired electron and 79% of the atoms' spin on one O, it has 7 O at 2.19 to 2.41 Å, where Zr had 7 O at 2.04 to 2.27 Å.", "That near the valence-band top, and at so high a charge, (+2/+1) may not lie in the gap at all, given the error of the correction for the cell's size.", "HSE06 often makes so wide a gap too narrow, by a few tenths of an eV or, in the widest, by over 2 eV, so levels may lie further from one edge or both than is given, and one just inside the true gap may be missed.", "The search can miss holes that are trapped on separate anions, and the hybrid was given a further start for them only where its notes say so, on one choice of atoms. So a state with several holes may lie lower than any here, by some tenths of an eV or more, which would move or add levels on the valence band's side.", "This Ca has no valence electron left to give once the defect's charge is −2, so at 0 and +2 the further holes are on the host's atoms."], "on DD-RSH-CAM": ["Our DFT code then relaxed the perfect cell and five of the defect's structures in DD-RSH-CAM, on the same lattice. The perfect cell's atoms moved by up to 0.06 Å, which gained 0.20 eV, and the defect's structures were given the same moves beforehand. The valence-band top and the gap of 6.53 eV are DD-RSH-CAM's by our DFT code for the crystal's own cell, whose atoms were relaxed likewise, but on a k-mesh and with its symmetry kept. That widened the gap by 0.14 eV. DD-RSH-CAM's share of exact exchange falls from 100% at short range to 21% at long range, which is the inverse of the crystal's electronic permittivity, and is half way between at 0.3 Å. Where a band edge is made of d levels whose shell isn't full, DD-RSH-CAM's gap can be far too wide: by 1 to 3 eV in the monoxides from MnO to NiO (Liu et al., 2020, J. Phys.: Condens. Matter 32, 015502). In our tests it is 0.7 eV too wide in TiO₂, whose shell is empty, and in LiCoO₂, whose cobalt has no moment, it is 6.5 eV where HSE06 gives 4.2.", "At a charge of +2 the last holes include some on the host's atoms, up to 4.7 Å from the guest. Their level of 0.97 eV is hardly deeper, if at all, than that of a hole in the perfect crystal, which we estimate at 1.18 eV. So that charge isn't counted. Whether a charge more positive than +1 is stable isn't known.", "At each structure's end our DFT code searched for a lower electronic state, with the net spin free. The atoms were held in that search, so it can miss a state that is lower only once they have moved. At a charge of +2 the state that counts is that search's, with opposed moments and no net spin, and lies 0.86 eV below the state with no net spin from which the search began, which is part of its gain on relaxing.", "With r²SCAN, VASP also relaxed the states that are stable or nearly so in a larger supercell, of 144 atoms whose images lie 12.4 Å apart, and corrected them likewise. That changed their energies by +0.06 eV at 0, −0.01 eV at −1 and +0.01 eV at −2. DD-RSH-CAM wasn't run in that cell, and its energies at those charges are given the same changes. Any other charge takes the change of the nearest one that was repeated without a trapped carrier. Where its own hole is spread and not trapped, that state takes the change of the one without it.", "As the Fermi level rises through the gap, the defect's charge seems to go from +2 to +1, then 0, then −2. (+2/+1) isn't settled, and came out 0.97 eV above the valence-band top and 5.56 eV below the conduction-band bottom. (+1/0) lies 1.60 eV above the valence-band top and 4.93 eV below the conduction-band bottom. (0/−2) lies 1.96 eV above the valence-band top and 4.57 eV below the conduction-band bottom. It takes more than one electron at once (negative U), and there the charge −1 lies 0.15 eV higher.", "Counting from the valence-band top, the study from r²SCAN's energies, in HSE06's gap of 5.4 eV, has (0/−1) at 1.03 eV; (−1/−2) at 1.18 eV. That puts (0/−1) 4.35 eV and (−1/−2) 4.20 eV below HSE06's conduction-band bottom. That study's energy at a charge of −1 isn't plain r²SCAN's, whose self-interaction tends to spread a carrier. The trapped hole's energy is taken from its orbital, as calculated in the same structure without that carrier.", "At a charge of −2, it has 7 O at 2.20 to 2.41 Å, where Zr had 7 O at 2.04 to 2.28 Å. At a charge of 0, it has 7 O at 2.21 to 2.36 Å, where Zr had 7 O at 2.04 to 2.28 Å, and one O atom has moved 1.0 Å off its site, and two O have formed a bond of 1.45 Å. At a charge of +1, with one unpaired electron and 86% of the atoms' spin on two O, it has 7 O at 2.16 to 2.47 Å, where Zr had 7 O at 2.04 to 2.28 Å, and lies 0.3 Å off the site, and one O atom has moved 1.1 Å off its site, and two O have formed a bond of 1.29 Å. At a charge of +2, it has 7 O at 2.16 to 2.48 Å, where Zr had 7 O at 2.04 to 2.28 Å, and one O atom has moved 1.2 Å off its site, and two O have formed a bond of 1.29 Å.", "The defect's own relaxation in DD-RSH-CAM gained 1.78 eV at +2, 0.35 eV at +1, 0.04 eV at 0, 0.04 eV at −1 and 0.02 eV at −2. With self-interaction taken out, the study in r²SCAN traps a hole 1.18 eV from the valence-band top, at a charge of −1. Methods can differ by half an eV or more on such a carrier, even on one structure.", "The following capture's numbers are only for information, and aren't settled, since one of its two states isn't counted as stable. At a charge of 0 the defect can capture an electron from the conduction-band bottom, which frees 4.41 eV. The atoms then move, by 6.5 amu^½ Å in mass-weighted distance, and give 4.33 eV to phonons, so the emission peaks at 0.08 eV. Of that relaxation, 0.28 eV is the correction for the cell's size, mostly for the ions' polarisation beyond it. The motion and its forces are only those within the cell. Any error in DD-RSH-CAM's gap passes into these energies. So this capture's relaxation may include a step from one well to another, which one pair of parabolas doesn't describe, and no phonon energy, Huang–Rhys factor, barrier or width is given. This capture is at the level (0/−1), 2.11 eV above the valence-band top and 4.41 eV below the conduction-band bottom. That isn't among the levels above, since the state at a charge of −1 misses being stable by 0.15 eV where it comes nearest. In that state, with one unpaired electron and 85% of the atoms' spin on one O, it has 7 O at 2.19 to 2.42 Å, where Zr had 7 O at 2.04 to 2.28 Å.", "The search can miss holes that are trapped on separate anions, and the hybrid was given a further start for them only where its notes say so, on one choice of atoms. So a state with several holes may lie lower than any here, by some tenths of an eV or more, which would move or add levels on the valence band's side.", "This Ca has no valence electron left to give once the defect's charge is −2, so at 0 and +2 the further holes are on the host's atoms."]}, "run_times": ["HSE06 single point, with a search for lower states, in our DFT code, 2 runs (72 atoms): 502 to 518 s each on 8 vCPUs (AMD EPYC).", "HSE06 relaxation, with a search for lower states, in our DFT code, 6 runs (72 atoms): 307 to 4,004 s each on 8 vCPUs (AMD EPYC, Intel Xeon).", "HSE06 band edges of the host in our DFT code (12 atoms): 26 s on 16 vCPUs (AMD EPYC).", "HSE06 relaxation of the host's own cell in our DFT code (12 atoms): 180 s on 8 vCPUs (Intel Xeon).", "HSE06 band edges of the host in our DFT code (12 atoms): 40 s on 8 vCPUs (AMD EPYC).", "DD-RSH-CAM single point, with a search for lower states, in our DFT code, 2 runs (72 atoms): 738 to 922 s each on 8 vCPUs (AMD EPYC).", "DD-RSH-CAM relaxation, with a search for lower states, in our DFT code, 6 runs (72 atoms): 609 to 8,621 s each on 8 vCPUs (AMD EPYC, Intel Xeon).", "DD-RSH-CAM band edges of the host in our DFT code (12 atoms): 32 s on 16 vCPUs (AMD EPYC).", "DD-RSH-CAM relaxation of the host's own cell in our DFT code (12 atoms): 278 s on 8 vCPUs (Intel Xeon).", "DD-RSH-CAM band edges of the host in our DFT code (12 atoms): 132 s on 8 vCPUs (AMD EPYC).", "HSE06 single point of a reference in our DFT code, 2 runs (1 to 2 atoms): 13 to 41 s each on 8 vCPUs (AMD EPYC).", "r²SCAN single point, with a search for lower states, in our DFT code, 4 runs (72 atoms): 38 to 72 s each on 8 vCPUs (AMD EPYC).", "r²SCAN single point of a reference in our DFT code, 2 runs (1 to 2 atoms): 3 to 8 s each on 8 vCPUs (AMD EPYC)."]}